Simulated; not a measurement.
{"formula": "KCm2F8", "space_group": "C2/m", "property": "electric field gradients and quadrupole couplings", "method": {"name": "r²SCAN", "program": "dft", "known_error": "In our tests on 74 crystals, none a known magnet or with a U, 83 quadrupole couplings lay typically 10% from the measured ones, but small ones can be far off, and in four salts with nearly degenerate d orbitals Fe's Mössbauer splittings were mostly 1.6 to 3 times too large."}, "notes": ["The gradients are for atoms at rest. Vzz is the tensor's principal value of largest size. A coupling is the size of eQVzz/h, for the isotope's tabulated quadrupole moment Q (Stone, IAEA, INDC(NDS)-0833, 2021). A site's number counts its element's sites in the structure's order.", "Spin–orbit coupling is left out, which can move the gradients at and beside Cm. In our tests it moved some heavy elements' by next to nothing, and Bi's in Bi₂Se₃ by over half.", "The gradients are those of the magnetic state, whose order, uneven filling of the orbitals or slight distortion can give a site a gradient or an asymmetry that the structure's symmetry forbids. Where it makes a site's atoms differ, the largest is given. An NQR line leaves out the hyperfine field of that order, which would split it.", "The remaining notes are on the crystal's structure and ground state.", "Nearly all the compounds of Cm from which the hull is built are copies of like elements' compounds, so a missing competing phase is likelier than usual.", "A partly filled 5f shell has several states in r²SCAN, and a calculation can end in one that is up to 0.1 eV per atom above the lowest, with another gap and another ranking of the magnetic orders.", "The ground state's moments on curium are the spins alone, without the orbital moments that spin–orbit coupling brings. The real moments on curium, and their order, may be quite different, or they may vanish.", "r²SCAN can choose the wrong magnetic order in a metal."], "caution": "Some of these results are doubtful; see the notes after them.", "values": {"sites": {"K": {"Vzz_1e21_V_per_m2": -0.42, "asymmetry": 0.74, "Vzz_axis": "along a", "isotope": "39K", "quadrupole_coupling_size_MHz": 0.617, "highest_NQR_line_MHz": 0.335}, "Cm": {"Vzz_1e21_V_per_m2": null}, "F1": {"Vzz_1e21_V_per_m2": 5.04, "asymmetry": 0.3}, "F2": {"Vzz_1e21_V_per_m2": 4.05, "asymmetry": 0.9}, "F3": {"Vzz_1e21_V_per_m2": 4.42, "asymmetry": 0.58}}}, "structure": {"cell": {"a": 7.077, "b": 10.727, "c": 4.377, "beta": 99.32}, "sites": [["K", "2a", 0, 0, 0], ["Cm", "4h", 0, 0.3231, 0.5], ["F", "4g", 0, 0.2627, 0], ["F", "4i", 0.3915, 0, 0.2311], ["F", "8j", 0.1907, 0.1444, 0.5719]], "relaxed_in": "r²SCAN", "starting_structure": "a guess, made by putting other elements into another crystal's structure, with its cell estimated from like compounds, by learned potentials and a fit to DFT's volumes"}, "ground_state": {"method": "r²SCAN", "program": "dft", "energy_above_hull_meV_per_atom": 0, "magnetic_order": "ferromagnetic", "kind_of_order_is_decided_in_this_method": false}, "notes_on_the_results": {"notes": ["In 10²¹ V/m², Vzz comes out as +19.4 (asymmetry 0.00) at Cm. That isn't given as a value, since the f shell may be partly filled, and this calculation can't be relied on for which of its orbitals are filled.", "At F1, F2 and F3, a coarser mesh of k-points may change the gradient by up to a quarter, or by 0.04 × 10²¹ V/m² where it is small.", "Where the asymmetry is near 1, Vzz's sign and axis say little.", "The remaining notes are on the crystal's structure and ground state.", "The magnetic order is undecided, since the lowest states are too close to rank with confidence.", "The ground state's Fermi level lies about 0.2 eV below a gap of about 3.8 eV, with 1 hole between them for every 11 atoms. r²SCAN puts the filled 5f levels of curium too high and the empty ones too low, which can close a gap, and then makes its magnetic order unreliable. Such salts are usually insulators, so the real crystal may well have a gap."]}, "run_times": {"this_property": ["r²SCAN single point with electric field gradients, 2 runs (11 atoms, spin-polarised): 73 s (588 k-points) and 2.0 min (1,080 k-points) on 16 vCPUs (Intel Xeon)."]}}